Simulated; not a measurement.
{"formula": "Rb2NaBiF6", "space_group": "Fm-3m", "property": "phonon spectrum", "method": {"name": "harmonic phonons by finite displacements in r²SCAN", "program": "Our DFT code for the forces and phonopy 4.13 for the interpolation, with our own scripts for the force constants and sums", "known_error": "In our tests of r²SCAN, 11 of 136 crystals with a measured structure had an imaginary mode, and in 7 crystals whose lowest mode was at 20i to 73i cm⁻¹, VASP's lay within 9 cm⁻¹ of it."}, "notes": ["The force constants are from frozen waves at 8 distinct wavevectors, on a superlattice that is at least 25 Å across.", "The LO–TO splitting is from Born charges and ε∞ found by perturbation theory in our DFT code with r²SCAN.", "The zone's boundary is listed only where a wave doubles the cell.", "The dispersion's lines are in the reciprocal axes of the conventional cell, and run from Γ up to the wave that doubles the primitive cell. At ζ = 0 the longitudinal modes have their shift for that direction.", "A negative frequency is an imaginary one.", "The vibrations are calculated without spin–orbit coupling, which can shift them with such heavy atoms.", "The remaining notes are on the crystal's structure and ground state.", "Without spin–orbit coupling, the gap in r²SCAN of a compound of Pb, Bi or Po can be far wider than the real one, as it is in PbTe and Bi₂Te₃.", "With spin–orbit coupling a gap in r²SCAN is usually too narrow, so it needn't be nearer the real one than the gap without."], "caution": "Some of these results are doubtful; see the notes after them.", "values": {"has_imaginary_modes": true, "most_imaginary_frequency_cm-1": -64, "most_imaginary_at": "Γ", "highest_frequency_cm-1": 481, "optical_frequencies_at_gamma_cm-1": [-64, -64, -64, 50, 50, 50, 54, 54, 54, 73, 73, 73, 108, 108, 108, 170, 170, 170, 233, 233, 233, 330, 330, 330, 382, 382, 481], "frequencies_at_zone_boundary_cm-1": {"X": [-61, 27, 27, 48, 48, 48, 48, 48, 68, 79, 79, 85, 86, 89, 90, 90, 100, 100, 115, 115, 192, 240, 240, 253, 336, 336, 355, 382, 432, 471], "L": [-35, -35, 23, 31, 40, 40, 45, 45, 52, 54, 54, 64, 86, 92, 92, 123, 123, 141, 141, 145, 168, 228, 228, 249, 306, 306, 400, 400, 424, 480]}, "dispersion_cm-1": {"(ζ, 0, 0)": {"ζ = 0": [-64, -64, -64, 0, 0, 0, 50, 50, 54, 54, 54, 73, 73, 73, 84, 108, 108, 136, 170, 170, 170, 233, 233, 234, 330, 330, 382, 382, 429, 481], "ζ = 1/2": [-62, -41, -41, 27, 27, 50, 50, 52, 57, 57, 60, 82, 83, 83, 92, 105, 105, 118, 148, 148, 181, 234, 237, 237, 333, 333, 368, 382, 432, 478], "ζ = 1": [-61, 27, 27, 48, 48, 48, 48, 48, 68, 79, 79, 85, 86, 89, 90, 90, 100, 100, 115, 115, 192, 240, 240, 253, 336, 336, 355, 382, 432, 471]}, "(ζ, ζ, 0)": {"ζ = 0": [-64, -64, -64, 0, 0, 0, 50, 50, 54, 54, 54, 73, 73, 73, 84, 108, 108, 136, 170, 170, 170, 233, 233, 234, 330, 330, 382, 382, 429, 481], "ζ = 1/2": [-44, -30, -29, 38, 39, 41, 49, 51, 52, 60, 60, 75, 82, 89, 100, 104, 104, 130, 151, 156, 159, 227, 239, 244, 306, 339, 369, 400, 430, 477], "ζ = 1": [-61, 27, 27, 48, 48, 48, 48, 48, 68, 79, 79, 85, 86, 89, 90, 90, 100, 100, 115, 115, 192, 240, 240, 253, 336, 336, 355, 382, 432, 471]}, "(ζ, ζ, ζ)": {"ζ = 0": [-64, -64, -64, 0, 0, 0, 50, 50, 54, 54, 54, 73, 73, 73, 84, 108, 108, 136, 170, 170, 170, 233, 233, 234, 330, 330, 382, 382, 429, 481], "ζ = 1/4": [-55, -55, -51, 31, 31, 48, 50, 50, 54, 54, 56, 63, 81, 86, 86, 108, 108, 140, 160, 160, 171, 230, 230, 240, 316, 316, 392, 392, 427, 480], "ζ = 1/2": [-35, -35, 23, 31, 40, 40, 45, 45, 52, 54, 54, 64, 86, 92, 92, 123, 123, 141, 141, 145, 168, 228, 228, 249, 306, 306, 400, 400, 424, 480]}}, "density_of_states": {"bin_width_cm-1": 25, "percent_of_modes": [1, 16, 14, 11, 8, 5, 5, 1, 0, 10, 0, 0, 3, 3, 2, 5, 0, 3, 1, 2], "percent_imaginary": 7.1}, "mean_frequency_cm-1": null, "zero_point_energy_meV_per_atom": null, "vibrational_entropy_J_per_K_mol_atoms": null, "isochoric_heat_capacity_J_per_K_mol_atoms": null}, "structure": {"cell": {"a": 8.983}, "sites": [["Rb", "8c", 0.25, 0.25, 0.25], ["Na", "4a", 0, 0, 0], ["Bi", "4b", 0.5, 0.5, 0.5], ["F", "24e", 0.2496, 0, 0]], "relaxed_in": "r²SCAN", "starting_structure": "a measured one from the Crystallography Open Database"}, "ground_state": {"method": "r²SCAN", "program": "our DFT code", "energy_above_hull_meV_per_atom": 16, "magnetic_order": "none"}, "notes_on_the_results": {"notes": ["There are imaginary modes at 8 of the 8 wavevectors that were calculated. The lowest calculated mode is 64i cm⁻¹ at Γ. It has 100% of its kinetic energy on F. F moves furthest. So the crystal would distort at 0 K, unless zero-point motion prevents it. Heat can make such a structure stable, which harmonic phonons can't show.", "The optical frequencies at Γ are without the shift of the longitudinal modes, which takes none above the highest.", "The sums over the modes don't count as values, since they need every mode to be real. With every imaginary mode, which is 7.1% of all, taken as a real one of the same size, the sums over the zone give a mean frequency of 156 cm⁻¹, a zero-point energy of 29.0 meV per atom, and at 298 K an entropy of 41.9 and a heat capacity of 23.2 J/(K·mol of atoms). The lowest gap in the spectrum runs from 192 to 227 cm⁻¹."]}, "run_times": {"this_property": ["Our DFT code, r²SCAN single point, 13 runs: from 7 s (10 atoms, 4×4×4 k-mesh) to 24 s (20 atoms, 32 k-points) on 4 vCPUs (AMD EPYC), summing to 3.8 min.", "Our DFT code, r²SCAN single point, 25 runs (40 atoms, 16 k-points): 14 to 23 s each on 16 vCPUs (AMD EPYC), summing to 6.8 min.", "Our DFT code, r²SCAN DFPT permittivity and Born charges with their ground state (10 atoms, 4×4×4 k-mesh, further k-points of its own for the field's response): 15 s on 4 vCPUs (Intel Xeon Platinum 8488C).", "phonopy, phonon spectrum and thermal properties from given force constants (10 atoms): 2 s on 4 vCPUs (Intel Xeon).", "phonopy, phonon density of states from given force constants (10 atoms): 3 s on 4 vCPUs (Intel Xeon).", "phonopy, phonon dispersion from given force constants (10 atoms): 2 s on 4 vCPUs (Intel Xeon).", "Together these used 2.1 vCPU-hours."]}}